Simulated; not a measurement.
{"formula": "TlZnRuCl6", "space_group": "P312", "property": "Bader charges", "method": {"name": "r²SCAN+rVV10, with Bader's analysis of the density", "program": "our DFT code", "known_error": "In our tests on over 100 crystals, our DFT code's and VASP's mean charges of an element differed by 0.01 e in the median, and by about 0.3 e at most, in perchlorates, where our DFT code's match a calculation with all the electrons."}, "notes": ["A Bader charge is not an oxidation state: in a salt it's usually smaller, and in an alloy it also counts how the atoms share the space.", "Our own script averages the atoms' charges, and gives any maximum of the density on a bond between two like atoms of a non-metal or metalloid to those atoms.", "The values leave out spin–orbit coupling.", "The remaining notes are on the crystal's structure and ground state.", "Without a U, the gap in r²SCAN+rVV10 of a compound with moments on an open d shell can be several times too narrow.", "The magnetic orders were compared without spin–orbit coupling, which is strong on Ru, and can change which is lowest.", "r²SCAN+rVV10 can choose the wrong magnetic order, or give one to a crystal that really has none."], "caution": "The crystal's structure or ground state is in some doubt; see the notes after the results.", "structure": {"cell": {"a": 6.238, "c": 6.991}, "sites": [["Tl", "1a", 0, 0, 0], ["Zn", "1d", "1/3", "2/3", 0.5], ["Ru", "1f", "2/3", "1/3", 0.5], ["Cl", "6l", 0.3733, 0.0105, 0.3044]], "relaxed_in": "r²SCAN+rVV10", "starting_structure": "a calculated one from the Alexandria database"}, "values": {"mean_charges_e": {"Tl": 0.8, "Zn": 1.21, "Ru": 1.22, "Cl": -0.54}, "mean_basin_volumes_Å3": {"Tl": 32.7, "Zn": 10.3, "Ru": 13.4, "Cl": 28.5}}, "ground_state": {"method": "r²SCAN+rVV10", "program": "our DFT code", "energy_above_hull_meV_per_atom": 52, "magnetic_order": "antiferromagnetic", "kind_of_order_is_decided_in_this_method": false}, "notes_on_the_results": {"notes": ["The basins leave out 4% of the cell, where the density is under 0.001 electrons per bohr³.", "The remaining notes are on the crystal's structure and ground state.", "The magnetic order is undecided, since the lowest states are too close to rank with confidence.", "A distortion to a lower symmetry strains the crystal by up to 0.8% and shifts atoms by up to 0.03 Å, which is averaged out in the structure that is given."]}, "run_times": {"this_property": ["Our DFT code, r²SCAN+rVV10 single point with Bader charges (18 atoms, 96 k-points, spin-polarised): 91 s on 16 vCPUs (Intel Xeon)."]}}